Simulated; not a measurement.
{"formula": "Na2Ge2Se5", "space_group": "Pna2_1", "property": "refractive index and optical absorption", "method": {"name": "r²SCAN+rVV10 by independent particles, moved to HSE06's gap, without excitons, local fields, phonons or spin–orbit coupling", "program": "dft", "known_error": "In our tests on 54 crystals with direct gaps over 1.2 eV, it missed the refractive index measured below the gap by 3% on average, while Abbe numbers were about a quarter too high, and absorption near the edge was often only half the measured."}, "notes": ["The onsets share the error of HSE06's gap. In our tests on 150 semiconductors to which it gave 1 to 4 eV, HSE06 missed the measured gap by 0.3 eV on average, and was up to about 1 eV too narrow in ionic ones.", "The remaining notes are on the crystal's structure and ground state.", "The gap in r²SCAN+rVV10 is typically 20 to 30% too narrow, by our tests."], "structure": {"cell": {"a": 13.852, "b": 6.146, "c": 11.132}, "sites": [["Na", "4a", 0.0351, -0.0008, 0], ["Na", "4a", 0.0645, 0.4969, 0.2505], ["Ge", "4a", 0.1548, 0.5434, 0.5492], ["Ge", "4a", 0.2075, 0.037, 0.3573], ["Se", "4a", -0.0046, 0.4993, 0.501], ["Se", "4a", 0.0614, 0.9996, 0.2645], ["Se", "4a", 0.1601, 0.3937, 0.7464], ["Se", "4a", 0.2132, 0.9076, 0.5607], ["Se", "4a", 0.2396, 0.9038, 0.8965]], "relaxed_in": "r²SCAN+rVV10", "starting_structure": "a measured one from the Crystallography Open Database"}, "values": {"refractive_index_at_long_wavelengths": 2.44, "electronic_permittivity": 5.96, "refractive_index_at_589_nm": 2.68, "refractive_index_at_589_nm_by_polarisation": {"along a": 2.62, "along b": 2.63, "along c": 2.78}, "birefringence_at_long_wavelengths": 0.111, "birefringence_at_589_nm": 0.154, "abbe_number": null, "onset_of_direct_absorption_at_1_per_μm_eV": 2.48, "onset_above_band_gap_eV": 0.05, "onset_of_direct_absorption_at_10_per_μm_eV": 2.89, "direct_absorption_at_589_nm_per_μm": 0, "efficiency_of_an_ideal_solar_cell_0.5_μm_thick_by_direct_absorption_percent": 12.7}, "ground_state": {"method": "r²SCAN+rVV10", "program": "dft", "energy_above_hull_meV_per_atom": 0, "magnetic_order": "none"}, "notes_on_the_results": {"notes": ["Every transition is moved up by 0.52 eV, which makes the least direct gap 2.43 eV, as in HSE06. That is also its band gap.", "The transition across r²SCAN+rVV10's least direct gap, at Γ, is allowed: its Kane energy 2|p|²/m is 2.13 eV, as a mean over polarisations (0.00 along a, 6.4 along b and 0.00 along c). Another strong transition lies only 0.11 eV higher, and isn't counted.", "Some polarisation reaches 1 per μm at 2.44 eV, and at 2.56 eV all of them do, a spread of 0.12 eV. By axis, it is first reached at 2.54 eV along a, 2.44 eV along b and 2.56 eV along c.", "Up to 9 eV, the mean ε₂, smoothed by 0.1 eV, has peaks of 4.9 at 3.6 eV and 8.6 at 5.8 eV.", "The mean index rises by 0.3261 from 656 to 486 nm, for an Abbe number of 5.2, which doesn't count, since the crystal absorbs at or near those wavelengths.", "Sunlight (AM1.5G) offers 7.1 mA/cm² above the band gap of 2.43 eV, of which a film 500 nm thick on a mirror, with no reflection at its front, absorbs 6.5. With only the radiative loss of a perfect absorber with that gap, a film's efficiency would be 12.7%."]}, "run_times": {"this_property": ["HSE06 single point with band energies (36 atoms, 8 k-points, bands at 7 k-points): 95 s on 32 vCPUs (Intel Xeon).", "r²SCAN+rVV10 single point with independent-particle optics (36 atoms, 24 k-points, 12-point k-mesh for the optics, 422 bands, k·p interpolation between the k-points): 3.2 min on 16 vCPUs (Intel Xeon).", "r²SCAN+rVV10 single point with independent-particle optics (36 atoms, 24 k-points, 1 k-point for the optics, 64 empty bands): 46 s on 16 vCPUs (AMD EPYC).", "Together these used 1.9 vCPU-hours."]}}